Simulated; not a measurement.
{"formula": "Cu2O", "space_group": "Cmcm", "property": "Seebeck coefficient against doping and temperature", "of": {"carriers": "holes"}, "method": {"name": "Boltzmann equation at a constant relaxation time, on HSE06's bands with spin–orbit coupling, as our own script fitted them to its levels and r²SCAN's", "program": "The DFT code and BoltzTraP2 26.3.1", "known_error": "In our tests on 16 doped crystals with gaps under 1 eV in r²SCAN, it missed 66 measured coefficients by 20 μV/K in the median, and nine in ten by under 70."}, "notes": ["BoltzTraP2 interpolated the bands from 478 k-points that symmetry leaves distinct, and misses further points near the edges by about 1 meV.", "Each mass is that of one parabolic band with as many holes and the same conductivity or Seebeck coefficient.", "The values without an axis are for grains of all orientations side by side.", "While one sign of carrier conducts, the coefficient depends on how the relaxation time changes with energy, and not on its length. The second set of values has scattering in proportion to the density of states, which in doped crystals missed measurements by more, nearly always falling short, and sometimes had the wrong sign.", "Doping only moves the Fermi level in the static crystal's bands, which is crude at 10²¹ per cm³. Phonon drag and polarons are left out, and whether the crystal can be so doped or so heated isn't calculated.", "The remaining notes are on the crystal's structure and ground state.", "r²SCAN binds monovalent Cu in oxides too weakly against divalent Cu and the metal, by about 0.1 eV for each Cu atom in our test against measurement. So it makes Cu₂O unstable against CuO and Cu, though the real one is stable.", "r²SCAN puts Cu's and Ag's filled d levels too high, so such a compound's gap is typically 0.8 to 1.5 eV too narrow, and can close."], "caution": "Some of these results are doubtful; see the notes after them.", "values": {"net_doping_per_cm3": [1e+18, 1e+19, 1e+20, 1e+21], "seebeck_coefficient_microvolt_per_K": {"300 K": [665, 468, 278, 127], "600 K": [774, 576, 380, 193], "900 K": [821, 622, 424, 230]}, "seebeck_coefficient_with_scattering_by_density_of_states_microvolt_per_K": {"300 K": [568, 371, 182, 67], "600 K": [702, 504, 310, 149], "900 K": [773, 575, 379, 197]}, "seebeck_coefficient_by_axis_microvolt_per_K": {"a": {"300 K": [703, 505, 314, 147], "600 K": [797, 598, 401, 207], "900 K": [835, 637, 439, 242]}, "b": {"300 K": [648, 451, 261, 111], "600 K": [753, 555, 358, 174], "900 K": [799, 601, 403, 210]}, "c": {"300 K": [657, 460, 271, 132], "600 K": [787, 589, 393, 211], "900 K": [840, 642, 444, 251]}}, "conductivity_over_relaxation_time_1e18_per_ohm_m_s": {"300 K": [0.026, 0.26, 2.5, 20], "600 K": [0.02, 0.2, 2.0, 18], "900 K": [0.018, 0.18, 1.7, 17]}, "conductivity_over_relaxation_time_by_axis_1e18_per_ohm_m_s": {"a": {"300 K": [0.021, 0.21, 2.2, 22], "600 K": [0.021, 0.21, 2.1, 21], "900 K": [0.02, 0.2, 2.0, 20]}, "b": {"300 K": [0.043, 0.43, 4.1, 29], "600 K": [0.028, 0.28, 2.8, 24], "900 K": [0.023, 0.23, 2.2, 21]}, "c": {"300 K": [0.013, 0.13, 1.2, 9.5], "600 K": [0.01, 0.1, 1.0, 9.5], "900 K": [0.0097, 0.097, 0.97, 9.5]}}, "fermi_level_below_the_valence_band_top_eV": {"300 K": [-0.13, -0.07, -0.01, 0.08], "600 K": [-0.33, -0.21, -0.09, 0.04], "900 K": [-0.56, -0.38, -0.2, 0.0]}, "conductivity_mass_in_electron_masses": {"300 K": [1.1, 1.1, 1.1, 1.4], "600 K": [1.4, 1.4, 1.4, 1.6], "900 K": [1.6, 1.6, 1.6, 1.7]}, "seebeck_mass_in_electron_masses": {"300 K": [3.8, 3.8, 4.0, 4.9], "600 K": [4.4, 4.4, 4.4, 4.5], "900 K": [4.2, 4.2, 4.2, 4.1]}, "highest_power_factor_over_relaxation_time_1e10_W_per_m_K2_s": {"300 K": 33, "600 K": 68, "900 K": 89}, "doping_at_that_power_factor_per_cm3": {"300 K": 1e+21, "600 K": 1e+21, "900 K": 1e+21}, "seebeck_coefficient_at_that_power_factor_microvolt_per_K": {"300 K": 130, "600 K": 193, "900 K": 230}, "gap_of_these_bands_eV": 1.89}, "structure": {"cell": {"a": 3.692, "b": 7.215, "c": 5.888}, "sites": [["Cu", "4a", 0, 0, 0], ["Cu", "4c", 0, 0.311, 0.25], ["O", "4c", 0, 0.8437, 0.25]], "relaxed_in": "r²SCAN", "starting_structure": "a calculated one from the Open Quantum Materials Database"}, "ground_state": {"method": "r²SCAN", "program": "dft", "energy_above_hull_meV_per_atom": 120, "magnetic_order": "none"}, "notes_on_the_results": {"notes": ["The bands are r²SCAN's, corrected by a fit to HSE06's own levels at 49 k-points. Near the edges the fit misses a point that is left out of it by about 5 meV, on average.", "The bands have a gap of 1.89 eV, against a gap of 0.71 eV in r²SCAN with spin–orbit coupling.", "Within 0.3 eV of their top, the valence bands have maxima at the zone-boundary point k = (0.5, 0.5, 0) (2 valleys), at a point near k = (0.32, 0.01, 0.5) (2 valleys, 0.10 eV lower) and at a point near k = (0.31, 0, 0.5) (2 valleys, 0.22 eV lower). Here k is in the reciprocal axes of the conventional cell. Valleys with a barrier of under 15 meV between them count as one.", "The highest power factor is sought among the dopings of 10¹⁷ to 10²¹ per cm³ that give the coefficient the carriers' own sign, and leave the Fermi level within 0.5 eV of the gap. At 600 and 900 K it is still rising at one of those limits.", "The remaining notes are on the crystal's structure and ground state.", "Another structure of this formula, a measured one (COD 9007497) in space group Pn-3m, lies 93 meV per atom below the crystal."]}, "run_times": {"this_property": ["r²SCAN+SOC single point with band energies, 5 runs (6 atoms, 240 k-points): from 8 s (bands at 54 k-points) to 15 s (bands at 125 k-points) on 16 vCPUs (AMD EPYC), summing to 56 s.", "r²SCAN+SOC single point with band energies, 2 runs (6 atoms, 240 k-points): 17 s (bands at 11 k-points) and 22 s (bands at 18 k-points) on 4 vCPUs (AMD EPYC).", "Gaussian-process model of a hybrid's correction to the bands, 3 runs: 1 to 2 s each on 4 vCPUs (AMD EPYC), summing to 5 s.", "HSE06+SOC single point with band energies, 2 runs (6 atoms, 75 k-points, light settings): 53 s (bands at 18 k-points) and 60 s (bands at 13 k-points) on 16 vCPUs (AMD EPYC).", "BoltzTraP2, band interpolation and Boltzmann transport (6 atoms, 5 bands, 478 irreducible k-points): 6 s on 4 vCPUs (AMD EPYC).", "BoltzTraP2, band interpolation and search for valleys (6 atoms, 5 bands, 478 irreducible k-points): 5 s on 4 vCPUs (AMD EPYC).", "Together these used 49 vCPU-minutes."]}}